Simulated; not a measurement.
{"series": "Mn (in place of Co) paired with another guest in fcc-Co", "what_changes": "the other guest", "about": "These values are gathered from the members' own records, and the series may have further members that aren't given here. A pair of members is compared in the methods that have both. The methods disagree on it if two put it in opposite orders, each by more than any stated margin, and it's otherwise too close to tell if one is within that margin. Signs are counted likewise. A percentage is null where the mean size is within the margin. Agreement between methods doesn't show that they're right.", "quantities": [{"quantity": "the greatest binding energy among the forms calculated, positive where the two attract, in eV", "methods_and_checks": ["Plane-wave PAW DFT in VASP 6.6.1, at 0 K and with no zero-point energy, in one periodic supercell of the ideal crystal. The learned potential PET-MAD proposed starts, and r²SCAN relaxed them. PBEsol and RPBE are single points on those structures, scaled to each one's own volume, and might themselves prefer others. All three share r²SCAN's corrections for a denser k-mesh and for elastic images. Against five measured pairs of substitutional metals in Cu and Ag, r²SCAN's mean error is 0.03 eV (29%), and it missed our mark on their differences, so close members may be out of order. It binds six measured pairs with interstitial guests in Nb and Ta 8 to 80% too weakly, which met our mark for two interstitials, and missed it for an interstitial with a substitutional guest. Compounds haven't been checked. In three tests in Al and Cu, a larger cell moved r²SCAN's values by 0.001 to 0.08 eV (2 to 60%). r²SCAN overstates cobalt's moment, which may shift these energies. In this host it often binds close pairs with C or N far more strongly than the other two methods, by enough to change the sign."], "members": [{"member": "C (between the sites)", "note": "r²SCAN's are 1.95 Å apart. Its own record lists doubts.", "r²SCAN": 0.237, "PBEsol": 0.135, "RPBE": 0.113}, {"member": "F (off-centre in a vacancy of Co)", "note": "r²SCAN's are 2.05 Å apart. Its own record lists doubts.", "r²SCAN": 0.188, "PBEsol": 0.27, "RPBE": 0.276}, {"member": "H (between the sites)", "note": "r²SCAN's are 1.84 Å apart. Its own record lists doubts.", "r²SCAN": 0.095, "PBEsol": 0.064, "RPBE": 0.063}, {"member": "Mn (in place of Co)", "note": "r²SCAN's are 4.98 Å apart. Its own record lists doubts.", "r²SCAN": 0.0, "PBEsol": -0.001, "RPBE": -0.011}, {"member": "N (between the sites)", "note": "r²SCAN's are 1.91 Å apart. Its own record lists doubts.", "r²SCAN": 0.325, "PBEsol": 0.294, "RPBE": 0.24}, {"member": "O (between the sites)", "note": "r²SCAN's are 1.94 Å apart. Its own record lists doubts.", "r²SCAN": 0.287, "PBEsol": 0.3, "RPBE": 0.221}], "agreement": {"margin": 0.02, "all methods": {"on_each_member's_sign": {"agree": 5, "disagree": 0, "too_close_to_tell": 1}, "on_each_pair's_order": {"agree": 11, "disagree": 3, "too_close_to_tell": 1}}, "PBEsol against r²SCAN": {"on_each_member's_sign": {"agree": 5, "disagree": 0, "too_close_to_tell": 1}, "on_each_pair's_order": {"agree": 13, "disagree": 1, "too_close_to_tell": 1}, "mean_difference": -0.0117, "mean_absolute_difference_as_percent_of_the_mean_size": 23.0, "mean_absolute_difference_in_changes_between_members_as_percent_of_their_mean_size": 48.1}, "RPBE against r²SCAN": {"on_each_member's_sign": {"agree": 5, "disagree": 0, "too_close_to_tell": 1}, "on_each_pair's_order": {"agree": 11, "disagree": 3, "too_close_to_tell": 1}, "mean_difference": -0.0383, "mean_absolute_difference_as_percent_of_the_mean_size": 35.9, "mean_absolute_difference_in_changes_between_members_as_percent_of_their_mean_size": 58.5}}}, {"quantity": "the binding energy of the closest form calculated (r²SCAN's lowest of any within 0.15 Å of the least distance), positive where the two attract, in eV", "methods_and_checks": ["Plane-wave PAW DFT in VASP 6.6.1, at 0 K and with no zero-point energy, in one periodic supercell of the ideal crystal. The learned potential PET-MAD proposed starts, and r²SCAN relaxed them. PBEsol and RPBE are single points on those structures, scaled to each one's own volume, and might themselves prefer others. All three share r²SCAN's corrections for a denser k-mesh and for elastic images. Against five measured pairs of substitutional metals in Cu and Ag, r²SCAN's mean error is 0.03 eV (29%), and it missed our mark on their differences, so close members may be out of order. It binds six measured pairs with interstitial guests in Nb and Ta 8 to 80% too weakly, which met our mark for two interstitials, and missed it for an interstitial with a substitutional guest. Compounds haven't been checked. In three tests in Al and Cu, a larger cell moved r²SCAN's values by 0.001 to 0.08 eV (2 to 60%). r²SCAN overstates cobalt's moment, which may shift these energies. In this host it often binds close pairs with C or N far more strongly than the other two methods, by enough to change the sign."], "members": [{"member": "C (between the sites)", "note": "r²SCAN's are 1.95 Å apart. Its own record lists doubts.", "r²SCAN": 0.237, "PBEsol": 0.135, "RPBE": 0.113}, {"member": "F (off-centre in a vacancy of Co)", "note": "r²SCAN's are 2.05 Å apart. Its own record lists doubts.", "r²SCAN": 0.188, "PBEsol": 0.27, "RPBE": 0.276}, {"member": "H (between the sites)", "note": "r²SCAN's are 1.84 Å apart. Its own record lists doubts.", "r²SCAN": 0.095, "PBEsol": 0.064, "RPBE": 0.063}, {"member": "Mn (in place of Co)", "note": "r²SCAN's are 2.60 Å apart. Its own record lists doubts.", "r²SCAN": -0.071, "PBEsol": -0.041, "RPBE": -0.053}, {"member": "N (between the sites)", "note": "r²SCAN's are 1.91 Å apart. Its own record lists doubts.", "r²SCAN": 0.325, "PBEsol": 0.294, "RPBE": 0.24}, {"member": "O (between the sites)", "note": "r²SCAN's are 1.94 Å apart. Its own record lists doubts.", "r²SCAN": 0.287, "PBEsol": 0.3, "RPBE": 0.221}], "agreement": {"margin": 0.02, "all methods": {"on_each_member's_sign": {"agree": 6, "disagree": 0}, "on_each_pair's_order": {"agree": 11, "disagree": 3, "too_close_to_tell": 1}}, "PBEsol against r²SCAN": {"on_each_member's_sign": {"agree": 6, "disagree": 0}, "on_each_pair's_order": {"agree": 13, "disagree": 1, "too_close_to_tell": 1}, "mean_difference": -0.0065, "mean_absolute_difference_as_percent_of_the_mean_size": 24.0, "mean_absolute_difference_in_changes_between_members_as_percent_of_their_mean_size": 44.0}, "RPBE against r²SCAN": {"on_each_member's_sign": {"agree": 6, "disagree": 0}, "on_each_pair's_order": {"agree": 11, "disagree": 3, "too_close_to_tell": 1}, "mean_difference": -0.0335, "mean_absolute_difference_as_percent_of_the_mean_size": 34.3, "mean_absolute_difference_in_changes_between_members_as_percent_of_their_mean_size": 53.9}}}]}